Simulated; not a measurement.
{"title": "HF replacing I on (*Ge)₂(*GeI)GeI, on Ge(100)-(2×1), with one I on each dimer atom", "sort": "exchange of an end group", "process": "chemical etching, by neutral molecules or atoms in a vacuum, with no ions, light or solvent", "equation": "(*Ge)₂(*GeI)GeI + HF(g) → (*Ge)₂(*GeI)GeF + HI(g)", "notation": "A star marks an atom that is bound to the rest of the solid, a dot a dangling bond, and (g) one molecule or atom in the gas.", "surface": "Ge(100)-(2×1), with one I on each dimer atom. It was made from the H-ended face, with I in place of each H.", "molecules": ["HF, hydrogen fluoride"], "series": [{"series": "A molecule breaks one of a surface atom's bonds (the proton's relay: none; the surface: Ge(100)-(2×1), with one I on each dimer atom; the site: 1; the bond: to I; the atom's end groups: I; the atom's bonds to the solid: 3)", "what_changes": "the etchant", "here": "HF"}, {"series": "A molecule breaks one of a surface atom's bonds (the etchant: HF; the proton's relay: none; the atom's end groups: I; the atom's bonds to the solid: 3; the kind of bond: an end group's)", "what_changes": "the surface and its site", "here": "Ge(100)-(2×1), with one I on each dimer atom; site 1; (*Ge)₂(*GeI)GeI; bond to I"}], "method": {"slab": "The slab was cut from the bulk crystal, with 7 atomic layers and an H-capped back. The lowest 2 layers and their H are held. For this record DFT relaxed all but the 32 held atoms of the slab's 80 (Ge₅₆H₁₆I₈), in a periodic cell of 11.31 by 11.31 Å at 90° (1.28 nm²) that is 27.5 Å high.", "dft": "Plane-wave PAW DFT, with a cutoff of 570 eV (around which the plane waves fade out), a 2×2 mesh of k-points shifted from Γ by 0.5 and 0.5 of a step, Gaussian smearing of 0.01 eV and a dipole correction. Each gas is one molecule in a box, at the same cutoff. Structures were converged on r²SCAN+rVV10's own forces, to 0.03 eV/Å unless a doubt says otherwise, by our optimiser, in which a learned potential only chooses the next point. Each energy is then a single point with a search for lower electronic states, magnetic ones included. The values in HSE06-D3(BJ), rev-vdW-DF2 and RPBE are such single points on r²SCAN+rVV10's structures, and not those methods' own minima or saddles. RPBE has no dispersion term, so can put a state that dispersion binds, as it does a large adsorbed molecule, far too high.", "search": "Paths were searched with the potential PET-MAD (PET-MAD-S 1.6, learned from r²SCAN without spin), with D3(BJ) added. From 1 choice of reacting atoms it relaxed 104 poses with the bonds half made, tried to climb from 10 of them to saddles, and drove the bonds from 10 other starts, and found 20 paths, repeats included. 4 of the lowest paths were then tried in DFT. The record gives one that runs downhill from the gas if there is one, and otherwise the lowest, preferring those without side reactions. Each saddle has a negative curvature in DFT, and was followed down on both sides. A lower path, or another reaction altogether, may exist. Any barrier between the gas and the path's start wasn't searched for in DFT. Beside those counts, a second search from 27 new starts, with another learned potential, offered DFT two further paths. The lowest product was also sought by a second search, from new starts. DFT also relaxed an adsorbed form that was built from a like step's. That gave the adsorbed complex.", "clusters": "A value “on a cluster” is the slab's in HSE06-D3(BJ), plus the named method's less HSE06-D3(BJ)'s on H10FGe4I, which is cut from each structure around the reacting atoms, with H on its 9 cut bonds. A gas is its own cluster. Those runs are the DFT code's, all-electron and scalar-relativistic, with the functionals in x2c-TZVPPall with added diffuse functions, and with no counterpoise correction. CCSD(T) is on restricted Hartree–Fock orbitals, with a frozen core and frozen natural orbitals, in x2c-TZVPPall, and MP2 adds the step to x2c-QZVPPall with diffuse functions, without extrapolating. Whatever the cluster leaves out, such as most of a molecule's binding by dispersion, stays the hybrid's. As a test of the cut, the change from r²SCAN+rVV10 to HSE06-D3(BJ) in the barrier differs by 0.03 eV between cluster and slab, or 2% of that value.", "zero_point_terms": "They are harmonic, from the vibrations of 7 atoms at and around the reacting bonds, with all the others held.", "warnings": "The optimiser's points go through the program's interface for dynamics, which can warn of a trajectory's energy whenever the search jumps to an unrelated structure. A real change of electronic state at a given structure shows against its single point, and is then listed as a doubt."}, "known_errors": ["Where 17 saddles from the same search were set against experiments, mostly for small molecules on silicon and metals, r²SCAN+rVV10's energy from the gas was off by 0.38 eV on average (70% of their mean size), and too low in 16. Against seven measured activation energies of eliminations from silanes, halodisilanes and germanes in the gas, r²SCAN+rVV10 with zero-point terms was off by 0.18 eV on average (8%), and missed our mark on the changes between like reactions (0.28 eV off, or about 100% of their mean size). On those molecules ωB97M-V (7%) and CCSD(T) (5%) met our marks. The highest step of one atom's removal didn't predict the measured activation energies of eight whole etches of Si and SiO₂, and missed our mark. Three of those, all by halogens or their atoms, had a stage for which no path to a stable product was found, and the other five were off by 0.8 eV on average (about 80%).", "In a random 44 steps with a whole barrier, a harder search from another seed moved that by a mean 0.04 eV (3%), and lowered no highest saddle by over 0.05 eV, but in two it found only a barrier 0.3 or 0.5 eV (5 or 48%) higher. Of eight with a partial or stray path, it lowered one by 1.05 eV (75% of those barriers' mean). Of 11 with no barrier, it gave a saddle in one. ", "Energies are electronic ones, extrapolated to no smearing, with no zero-point, thermal or entropy terms and no spin–orbit coupling. They hold for this slab and coverage, and the slab's size wasn't varied for this case."], "reacting_bonds": {"mechanism_searched": "The reacting Ge atom gains F, and the I atom from which it parts gains H.", "site_and_mechanism": "directly", "bonds_to_form": ["Ge49–F81", "I73–H82"], "bonds_to_break": ["F81–H82", "Ge49–I73"]}, "outcome": "One saddle was found on the path.", "values": [{"quantity": "barrier", "definition": "The energy of the saddle less that of the adsorbed complex. The path itself starts 0.09 eV above the latter, and no barrier between those two was calculated.", "eV": {"r²SCAN+rVV10": 1.26, "CCSD(T) on a cluster": 1.59, "HSE06-D3(BJ)": 1.45, "rev-vdW-DF2": 1.08, "RPBE": 1.01, "ωB97M-V on a cluster": 1.49}, "agreement": "The slab's 3 methods with dispersion span 0.37 eV, or 29% of r²SCAN+rVV10's value.", "zero_point_term_to_add_eV": {"r²SCAN+rVV10": -0.13}}, {"quantity": "saddle's energy from the gas", "definition": "The energy of the saddle less that of the reactants apart. It's negative where the saddle lies below the gas's level.", "eV": {"r²SCAN+rVV10": 0.97, "CCSD(T) on a cluster": 1.46, "HSE06-D3(BJ)": 1.26, "rev-vdW-DF2": 0.9, "RPBE": 1.24, "ωB97M-V on a cluster": 1.3}, "agreement": "The slab's 3 methods with dispersion agree on the sign, and span 0.36 eV, or 37% of r²SCAN+rVV10's value. RPBE, without dispersion, has the same sign as r²SCAN+rVV10.", "zero_point_term_to_add_eV": {"r²SCAN+rVV10": -0.08}}, {"quantity": "reverse barrier", "definition": "The energy of the saddle less that of the path's end.", "eV": {"r²SCAN+rVV10": 0.84, "CCSD(T) on a cluster": 1.1, "HSE06-D3(BJ)": 0.86, "rev-vdW-DF2": 0.72, "RPBE": 1.22, "ωB97M-V on a cluster": 1.01}, "agreement": "The slab's 3 methods with dispersion span 0.14 eV, or 17% of r²SCAN+rVV10's value.", "zero_point_term_to_add_eV": {"r²SCAN+rVV10": -0.04}}, {"quantity": "largest rise", "definition": "Each method's own largest rise from one state to a later one, between the reactants and the products, among the states that it calculated. In r²SCAN+rVV10 it's from the adsorbed complex to the saddle.", "eV": {"r²SCAN+rVV10": 1.26, "CCSD(T) on a cluster": 1.59, "HSE06-D3(BJ)": 1.45, "rev-vdW-DF2": 1.08, "RPBE": 1.24, "ωB97M-V on a cluster": 1.49}, "agreement": "The slab's 3 methods with dispersion span 0.37 eV, or 29% of r²SCAN+rVV10's value.", "zero_point_term_to_add_eV": {"r²SCAN+rVV10": -0.13}}, {"quantity": "adsorption energy", "definition": "The energy of the adsorbed complex less that of the reactants apart. It's negative where the gas binds, before it reacts. Only places near the reacting sites were searched.", "eV": {"r²SCAN+rVV10": -0.28, "CCSD(T) on a cluster": -0.14, "HSE06-D3(BJ)": -0.19, "rev-vdW-DF2": -0.18, "RPBE": 0.24, "ωB97M-V on a cluster": -0.19}, "agreement": "The slab's 3 methods with dispersion agree on the sign, and span 0.10 eV, or 36% of r²SCAN+rVV10's value. RPBE, without dispersion, has the opposite sign to r²SCAN+rVV10.", "zero_point_term_to_add_eV": {"r²SCAN+rVV10": 0.05}}, {"quantity": "reaction energy", "definition": "The energy of the products apart less that of the reactants apart. It's negative where the step releases energy. The surface after was relaxed from this path's end, and may not be in its lowest form.", "eV": {"r²SCAN+rVV10": 0.47, "CCSD(T) on a cluster": 0.74, "HSE06-D3(BJ)": 0.81, "rev-vdW-DF2": 0.49, "RPBE": 0.0, "ωB97M-V on a cluster": 0.66}, "agreement": "The slab's 3 methods with dispersion agree on the sign, and span 0.34 eV, or 72% of r²SCAN+rVV10's value.", "zero_point_term_to_add_eV": {"r²SCAN+rVV10": -0.07}}, {"quantity": "reaction energy before anything leaves", "definition": "The energy of the path's end less that of the reactants apart.", "eV": {"r²SCAN+rVV10": 0.13, "CCSD(T) on a cluster": 0.35, "HSE06-D3(BJ)": 0.4, "rev-vdW-DF2": 0.18, "RPBE": 0.02, "ωB97M-V on a cluster": 0.28}, "agreement": "The slab's 3 methods with dispersion agree on the sign, and span 0.27 eV, or 208% of r²SCAN+rVV10's value.", "zero_point_term_to_add_eV": {"r²SCAN+rVV10": -0.04}}, {"quantity": "desorption energy of what leaves", "definition": "The energy of the products apart less that of the path's end. It includes the surface's relaxation afterwards, and no barrier to it was searched for.", "eV": {"r²SCAN+rVV10": 0.34, "CCSD(T) on a cluster": 0.39, "HSE06-D3(BJ)": 0.41, "rev-vdW-DF2": 0.31, "RPBE": -0.02, "ωB97M-V on a cluster": 0.38}, "agreement": "The slab's 3 methods with dispersion agree on the sign, and span 0.10 eV, or 29% of r²SCAN+rVV10's value.", "zero_point_term_to_add_eV": {"r²SCAN+rVV10": -0.02}}], "rate_constants": {"about": "log₁₀ of rates in s⁻¹ over one saddle at one site, by harmonic transition-state theory. Each takes its method's energies, and r²SCAN+rVV10's quantum vibrations of the atoms that the zero-point terms cover, with those under 50 cm⁻¹ raised to that. The spread is that of the methods with dispersion. It isn't the whole error, since tunnelling, other paths, anharmonic motion and the other atoms' entropy are left out. None is given where a barrier is too low for the theory, or from a molecule that the method binds by under 3kT. They haven't been checked against measurements, and aren't rates of growth or etching.", "tables": [{"of": "From the gas over the saddle. It's for a free site and an ideal gas at 1 Torr, and holds while adsorbed molecules mostly desorb again. None is given where they would mostly fill the site.", "rates": [{"celsius": 25, "log10_per_second": {"r²SCAN+rVV10": -11.8, "CCSD(T) on a cluster": -20.0, "HSE06-D3(BJ)": -16.6, "rev-vdW-DF2": -10.5, "RPBE": -16.4, "ωB97M-V on a cluster": -17.3}, "spread_in_decades": 9.5}, {"celsius": 250, "log10_per_second": {"r²SCAN+rVV10": -5.4, "CCSD(T) on a cluster": -10.1, "HSE06-D3(BJ)": -8.2, "rev-vdW-DF2": -4.7, "RPBE": -8.0, "ωB97M-V on a cluster": -8.5}, "spread_in_decades": 5.4}, {"celsius": 600, "log10_per_second": {"r²SCAN+rVV10": -1.9, "CCSD(T) on a cluster": -4.7, "HSE06-D3(BJ)": -3.6, "rev-vdW-DF2": -1.5, "RPBE": -3.5, "ωB97M-V on a cluster": -3.8}, "spread_in_decades": 3.2}]}, {"of": "From the adsorbed complex over the saddle. The molecule can desorb instead, so this doesn't rank gases by how readily they react.", "rates": [{"celsius": 25, "log10_per_second": {"r²SCAN+rVV10": -6.3, "CCSD(T) on a cluster": -12.0, "HSE06-D3(BJ)": -9.6, "rev-vdW-DF2": -3.3, "RPBE": null, "ωB97M-V on a cluster": -10.2}, "spread_in_decades": 8.7}, {"celsius": 250, "log10_per_second": {"r²SCAN+rVV10": 1.9, "CCSD(T) on a cluster": null, "HSE06-D3(BJ)": 0.0, "rev-vdW-DF2": null, "RPBE": null, "ωB97M-V on a cluster": -0.3}}, {"celsius": 600, "log10_per_second": {"r²SCAN+rVV10": 6.3, "CCSD(T) on a cluster": null, "HSE06-D3(BJ)": null, "rev-vdW-DF2": null, "RPBE": null, "ωB97M-V on a cluster": null}}]}, {"of": "Backwards from the path's end over the saddle. The molecule can desorb instead, so this doesn't rank gases by how readily they react.", "rates": [{"celsius": 25, "log10_per_second": {"r²SCAN+rVV10": -1.2, "CCSD(T) on a cluster": -5.7, "HSE06-D3(BJ)": -1.5, "rev-vdW-DF2": 0.9, "RPBE": null, "ωB97M-V on a cluster": -4.1}, "spread_in_decades": 6.6}, {"celsius": 250, "log10_per_second": {"r²SCAN+rVV10": 4.5, "CCSD(T) on a cluster": 2.0, "HSE06-D3(BJ)": 4.3, "rev-vdW-DF2": 5.7, "RPBE": null, "ωB97M-V on a cluster": 2.9}, "spread_in_decades": 3.7}, {"celsius": 600, "log10_per_second": {"r²SCAN+rVV10": 7.6, "CCSD(T) on a cluster": 6.1, "HSE06-D3(BJ)": 7.5, "rev-vdW-DF2": 8.3, "RPBE": null, "ωB97M-V on a cluster": 6.6}, "spread_in_decades": 2.2}]}]}, "notes": ["A separate search over sites and conformers found no product of this equation alone that lies more than 0.05 eV below this path's."], "states": {"about": "All of these are r²SCAN+rVV10's, unless a key names another method. An atom's number is its place in the cell, and a bonded neighbour is any atom within about 1.3 times the sum of the covalent radii, which at a saddle can be a mere contact. Energies count from the surface before the step, with any arriving gas far away. An imaginary wavenumber is from DFT's curvature along a direction that the optimiser's model gave, so its size is a lower limit. Stiff vibrations are the harmonic ones above 1300 cm⁻¹, of the atoms around the reacting bonds alone. Bader's charges are left out where their basins were doubtful, and on a slab with covalent bonds between like atoms, where their signs can mislead. Löwdin's are on another scale, and are too positive by the electrons that their orbitals miss, as their mean shows. A slab's gap and edges are those of the whole thin slab at its k-points, surface states and underside included, so they aren't the material's own. Those points omit Γ, so they can overstate even the slab's gap, and serve only to compare states. Where a molecule has no bound empty level, its LUMO is a state of its box. The dipole is the whole cell's, and is positive where its positive end is on top.", "in_order": [{"state": "the surface before the step", "is": "a minimum", "lengths_Å": {"Ge49–I73": 2.52}, "bonded_neighbours_Å": {"Ge49": "Ge41 2.43, Ge42 2.43, Ge52 2.52, I73 2.52", "I73": "Ge49 2.52"}, "loewdin_charges_e": {"Ge49": 0.13, "I73": -0.05, "mean of all atoms": 0.03}, "gap_eV": {"r²SCAN+rVV10": 1.14, "HSE06-D3(BJ)": 1.56}, "band_edges_from_the_vacuum_eV": {"r²SCAN+rVV10": {"highest_filled": -5.56, "lowest_empty": -4.42}, "HSE06-D3(BJ)": {"highest_filled": -5.81, "lowest_empty": -4.24}}, "dipole_e_Å": -0.6}, {"state": "the arriving gas", "is": "a molecule of HF", "lengths_Å": {"F81–H82": 0.92}, "stiff_vibrations_per_cm": [4095], "bonded_neighbours_Å": {"F81": "H82 0.92", "H82": "F81 0.92"}, "loewdin_charges_e": {"F81": -0.46, "H82": 0.53, "mean of all atoms": 0.04}, "homo_lumo_gap_eV": {"r²SCAN+rVV10": 9.73, "HSE06-D3(BJ)": 10.74}}, {"state": "the adsorbed complex", "is": "a minimum off the path, the lowest that was found with the gas whole, which may lie at another site", "energy_eV": -0.28, "lengths_Å": {"F81–H82": 0.95, "H82–I73": 2.39, "F81–Ge43": 2.84}, "stiff_vibrations_per_cm": [3478], "bonded_neighbours_Å": {"Ge43": "Ge51 2.45, Ge35 2.46, Ge54 2.46, Ge34 2.47", "I73": "Ge49 2.56", "F81": "H82 0.95", "H82": "F81 0.95"}, "loewdin_charges_e": {"Ge43": 0.05, "I73": -0.03, "F81": -0.45, "H82": 0.43, "mean of all atoms": 0.03}, "gap_eV": {"r²SCAN+rVV10": 1.15, "HSE06-D3(BJ)": 1.58}, "dipole_e_Å": -0.54}, {"state": "the path's start", "is": "a minimum", "energy_eV": -0.19, "lengths_Å": {"Ge49–F81": 2.73, "I73–H82": 2.98, "F81–H82": 0.96, "Ge49–I73": 2.54}}, {"state": "the saddle", "is": "a saddle", "energy_eV": 0.97, "lengths_Å": {"Ge49–F81": 1.95, "I73–H82": 1.78, "F81–H82": 1.3, "Ge49–I73": 3.13}, "angles_deg": {"H82–F81–Ge49": 96, "I73–Ge49–F81": 66, "F81–H82–I73": 146, "Ge49–I73–H82": 51}, "imaginary_wavenumber_per_cm": 537, "bonded_neighbours_Å": {"Ge49": "F81 1.95, Ge41 2.45, Ge42 2.45, Ge52 2.61, I73 3.13", "I73": "H82 1.78, Ge49 3.13", "F81": "Ge49 1.95", "H82": "I73 1.78"}, "loewdin_charges_e": {"Ge49": 0.41, "I73": -0.09, "F81": -0.44, "H82": 0.23, "mean of all atoms": 0.03}, "gap_eV": {"r²SCAN+rVV10": 1.05, "HSE06-D3(BJ)": 1.46}, "dipole_e_Å": -0.62}, {"state": "the path's end", "is": "a minimum", "energy_eV": 0.13, "lengths_Å": {"Ge49–F81": 1.76, "I73–H82": 1.62, "F81–H82": 1.97, "Ge49–I73": 5.3}, "stiff_vibrations_per_cm": [2246], "bonded_neighbours_Å": {"Ge49": "F81 1.76, Ge41 2.44, Ge42 2.44, Ge52 2.50", "I73": "H82 1.62", "F81": "Ge49 1.76", "H82": "I73 1.62"}, "loewdin_charges_e": {"Ge49": 0.58, "I73": -0.06, "F81": -0.47, "H82": 0.13, "mean of all atoms": 0.03}, "gap_eV": {"r²SCAN+rVV10": 1.1, "HSE06-D3(BJ)": 1.55}, "dipole_e_Å": -0.74}, {"state": "the surface after the step", "is": "a minimum", "lengths_Å": {"Ge49–F81": 1.74}, "bonded_neighbours_Å": {"Ge49": "F81 1.74, Ge41 2.44, Ge42 2.44, Ge52 2.51", "F81": "Ge49 1.74"}, "loewdin_charges_e": {"Ge49": 0.6, "F81": -0.46, "mean of all atoms": 0.03}, "gap_eV": {"r²SCAN+rVV10": 1.1, "HSE06-D3(BJ)": 1.55}, "band_edges_from_the_vacuum_eV": {"r²SCAN+rVV10": {"highest_filled": -5.57, "lowest_empty": -4.47}, "HSE06-D3(BJ)": {"highest_filled": -5.85, "lowest_empty": -4.3}}, "dipole_e_Å": -0.65}, {"state": "the leaving gas", "is": "a molecule of HI", "lengths_Å": {"I73–H82": 1.61}, "stiff_vibrations_per_cm": [2319], "bonded_neighbours_Å": {"I73": "H82 1.61", "H82": "I73 1.61"}, "loewdin_charges_e": {"I73": -0.04, "H82": 0.11, "mean of all atoms": 0.04}, "homo_lumo_gap_eV": {"r²SCAN+rVV10": 5.61, "HSE06-D3(BJ)": 6.19}}]}, "structures": {"about": "Positions in Å of the reacting groups and the atoms that hold them, with the vacuum along +z. The minima and saddles are r²SCAN+rVV10's. The slab is periodic in its plane, so two bonded atoms may be printed a cell apart.", "the path's start": "Ge41 4.35 4.19 13.97; Ge42 7.12 6.96 13.97; Ge49 6.26 5.06 15.28; Ge52 8.02 3.29 15.21; I73 5.91 5.40 17.77; F81 4.32 6.99 15.28; H82 4.13 7.19 16.20", "the saddle": "Ge41 4.32 4.17 13.92; Ge42 7.14 6.99 13.92; Ge49 6.11 5.20 15.23; Ge52 7.96 3.36 15.27; I73 6.17 5.14 18.36; F81 4.87 6.45 16.06; H82 5.17 6.14 17.28", "the path's end": "Ge41 4.28 4.17 13.96; Ge42 7.14 7.03 13.96; Ge49 6.17 5.14 15.16; Ge52 7.94 3.37 15.28; I73 5.20 6.11 20.28; F81 5.76 5.56 16.81; H82 5.63 5.68 18.77"}, "run_times": ["r²SCAN+rVV10 relaxation, with the learned potential PET-MAD choosing the steps, 10 runs (80 to 82 atoms): 78 to 243 s each on 16 vCPUs (AMD EPYC, AMD EPYC 9755, Intel Xeon).", "r²SCAN+rVV10 single point, with a search for lower electronic states, 13 runs (80 to 82 atoms): 122 to 580 s each on 16 vCPUs (AMD EPYC, AMD EPYC 9755, Intel Xeon, Intel Xeon 6975P-C).", "search for the step's paths with the learned potential PET-MAD and D3(BJ) (82 atoms): 679 s on 16 vCPUs (AMD EPYC).", "starts for a second search with the learned potential PET-MAD and D3(BJ) (82 atoms): 166 s on 8 vCPUs (AMD EPYC).", "searches for saddles and their ends with a learned potential, and not DFT (82 atoms): 82 s on one shared H100.", "single points on a second search's paths with the learned potential PET-MAD and D3(BJ) (82 atoms): 56 s on 4 vCPUs (Intel Xeon).", "r²SCAN+rVV10 relaxation of a molecule in the DFT code, with the learned potential PET-MAD choosing the steps, 2 runs (2 atoms): 11 to 45 s each on 8 vCPUs (AMD EPYC, Intel Xeon).", "r²SCAN+rVV10 single point of a molecule in the DFT code, with a search for lower electronic states, 2 runs (2 atoms): 17 to 32 s each on 8 vCPUs (AMD EPYC, AMD EPYC 9755).", "r²SCAN+rVV10 search for saddles and their ends in the DFT code, with the learned potential PET-MAD choosing the steps (82 atoms): 3,441 s on 16 vCPUs (Intel Xeon).", "search for the lowest product with the learned potential PET-MAD and D3(BJ) (82 atoms): 126 s on 16 vCPUs (Intel Xeon).", "first guesses at the step's saddles with the learned potential PET-MAD and D3(BJ) (82 atoms): 218 s on 16 vCPUs (AMD EPYC).", "relaxations with a learned potential, and not DFT (80 atoms): 15 s on one shared H100.", "checks of the proposed structures with the learned potential PET-MAD and D3(BJ) (82 atoms): 34 s on 8 vCPUs (AMD EPYC).", "rev-vdW-DF2 single point of a molecule in the DFT code, with a search for lower electronic states, 2 runs (2 atoms): 9 to 15 s each on 8 vCPUs (AMD EPYC).", "RPBE single point of a molecule in the DFT code, with a search for lower electronic states, 2 runs (2 atoms): 6 to 8 s each on 8 vCPUs (AMD EPYC).", "HSE06-D3(BJ) single point of a molecule in the DFT code, with a search for lower electronic states, 2 runs (2 atoms): 12 to 15 s each on 8 vCPUs (AMD EPYC).", "rev-vdW-DF2 single point, with a search for lower electronic states (80 atoms): 220 s on 16 vCPUs (Intel Xeon).", "RPBE single point, with a search for lower electronic states (80 atoms): 166 s on 16 vCPUs (Intel Xeon).", "HSE06-D3(BJ) single point, with a search for lower electronic states (80 atoms): 31 s on one H100.", "rev-vdW-DF2 single points on 4 structures in the DFT code, with a search for lower electronic states (82 atoms): 1,438 s on 16 vCPUs (AMD EPYC 9755).", "RPBE single points on 4 structures in the DFT code, with a search for lower electronic states (82 atoms): 1,236 s on 16 vCPUs (AMD EPYC 9755).", "HSE06-D3(BJ) single points on 4 structures in the DFT code, with a search for lower electronic states (82 atoms): 102 s on one H100.", "r²SCAN+rVV10 force constants by finite differences in the DFT code, 5 runs (80 to 82 atoms): 884 to 2,238 s each on 16 vCPUs (AMD EPYC 9755, Intel Xeon).", "r²SCAN+rVV10 force constants by finite differences in the DFT code, 2 runs (2 atoms): 25 to 31 s each on 8 vCPUs (AMD EPYC).", "single points of a molecule or a capped cluster in HSE06-D3(BJ), ωB97M-V, r²SCAN+rVV10, in a triple-zeta basis, in the DFT code, 7 runs (2 to 16 atoms): 3 to 34 s each on 8 vCPUs (AMD EPYC, AMD EPYC 9755, Intel Xeon).", "CCSD(T) of a molecule or a capped cluster in a triple-zeta basis, with MP2 in a quadruple-zeta one, in the DFT code, 2 runs (14 atoms): 65 to 86 s each on 16 vCPUs (AMD EPYC, Intel Xeon).", "CCSD(T) of a molecule or a capped cluster in a triple-zeta basis, with MP2 in a quadruple-zeta one, in the DFT code, 2 runs (2 atoms): 4 to 10 s each on 8 vCPUs (AMD EPYC, Intel Xeon).", "CCSD(T) of a molecule or a capped cluster in a triple-zeta basis, with MP2 in a quadruple-zeta one, in the DFT code, 3 runs (16 atoms): 39 to 80 s each on 32 vCPUs (AMD EPYC, AMD EPYC 9755)."]}